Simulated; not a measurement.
{"formula": "Na2PaCl6", "space_group": "P4_2/mnm", "property": "relaxed structure and formation energy", "method": {"name": "r²SCAN+rVV10", "program": "dft", "known_error": "On compounds of Pa to Cm in our tests, with or without rVV10, it missed over 50 measured formation enthalpies by 0.07 to 0.08 eV per atom and 147 volumes by 2.2% on average. Its competing phases and elements may have used any of our builds. Put on one zero, their energies agreed within 0.13 meV per atom in nine of ten, but about one magnetic run in fifty ended in another state."}, "notes": ["A learned potential took the relaxation's first steps, and DFT finished it. No distortion of lower symmetry was looked for, except any that an order of spins or orbitals brings, so the crystal may be unstable against one.", "The values with spin–orbit coupling rest on a further run, with no atom moved and the spins started along c. All the others leave it out. With Pa to Cm we haven't tested the coupling's effect on the formation energy against measurement, and it can differ much between functionals and between programs.", "The hull is built from a list of measured and predicted phases of these elements, in the same method. Most of those were relaxed by a learned potential and then loosely by DFT, which in a few left the potential's cell as it was.", "In our tests the cohesive energies of Th to Cm missed by up to 1 eV per atom.", "A label such as Cl1 counts that element's sites, in the structure's order.", "The formation energy is relative to bcc Na, tetragonal Pa and Cl₂ molecules.", "Few compounds of Pa have been made, so a missing competing phase is likelier than usual.", "A partly filled 5f shell has several states in r²SCAN, and a calculation can end in one that is up to 0.1 eV per atom above the lowest, with another gap and another ranking of the magnetic orders.", "The moments on protactinium are the spins alone, without the orbital moment, which opposes the spin and is usually as large or larger. The real moments on protactinium, and their order, may be quite different, or they may vanish.", "Protactinium has no stable isotope, so this crystal is radioactive.", "With spin–orbit coupling a gap in r²SCAN+rVV10 is usually too narrow, so it needn't be nearer the real one than the gap without.", "r²SCAN+rVV10 can choose the wrong magnetic order, or give one to a crystal that really has none."], "caution": "Some of these results are doubtful; see the notes after them.", "structure": {"cell": {"a": 6.412, "c": 12.277}, "sites": [["Na", "4e", 0, 0, 0.334], ["Pa", "2a", 0, 0, 0], ["Cl", "4f", 0.2926, 0.2926, 0], ["Cl", "8j", 0.3029, 0.3029, 0.3402]], "relaxed_in": "r²SCAN+rVV10", "before_relaxation": {"source": "a calculated one from the Open Quantum Materials Database", "space_group": "P4_2/mnm", "cell": {"a": 6.512, "c": 12.442}, "sites": [["Na", "4e", 0, 0, 0.3346], ["Pa", "2a", 0, 0, 0], ["Cl", "4f", 0.2888, 0.2888, 0], ["Cl", "8j", 0.3051, 0.3051, 0.3427]]}}, "values": {"formation_energy_eV_per_atom": -2.232, "energy_above_hull_meV_per_atom": 0, "cohesive_energy_eV_per_atom": 4.12, "band_gap_eV": 1.32, "gap_is_direct": false, "least_direct_gap_eV": 1.34, "density_g_per_cm3": 3.22, "volume_Å3_per_atom": 28.05, "magnetic_order": "ferromagnetic", "kind_of_order_is_decided_in_this_method": false, "net_moment_μB_per_formula_unit": 1.0, "formation_energy_with_spin_orbit_eV_per_atom": -2.23, "band_gap_with_spin_orbit_eV": 1.09, "dimensions_of_bonding": 3, "is_polar": false, "nearest_neighbours_Å": {"Pa–Cl": 2.65, "Na–Cl": 2.75}, "neighbours": {"Na": "6 Cl (2 at 2.75, 2 at 2.77 and 2 at 2.79 Å) [NaCl₆ octahedron, angles 80 to 97°]", "Pa": "6 Cl at 2.65 Å [PaCl₆ octahedron, angles 85 to 95°]", "Cl1": "1 Pa at 2.65 Å and 2 Na at 2.77 Å", "Cl2": "1 Pa at 2.65 Å and 2 Na at 2.75 and 2.79 Å"}, "lowest_mixture_of_other_formulas": [{"formula": "PaCl4", "space_group": "I4_1/amd", "share_of_atoms": 0.556, "formation_energy_eV_per_atom": -2.295, "structure_is_from": "the Materials Project"}, {"formula": "NaCl", "space_group": "Fm-3m", "share_of_atoms": 0.444, "formation_energy_eV_per_atom": -2.147, "structure_is_from": "the Materials Project"}], "energy_above_that_mixture_meV_per_atom": -2}, "notes_on_the_results": {"notes": ["The lowest orders that were compared lie within 1 meV per magnetic atom of each other, so in this method the crystal would order only below about 10 K, if at all, unless other pairs of spins couple more strongly.", "Through its 6 Cl, Na shares edges with 1 Na and 1 Pa, and corners with 4 Na (Na–Cl–Na 128°) and 4 Pa. Through its 6 Cl, Pa shares edges with 2 Na, and corners with 8 Na.", "Another structure of this formula, one built by analogy with a form of Na₂UCl₆, in space group P-3m1, lies 5 meV per atom above the crystal, which counts as a tie, and its volume is about 3% smaller.", "The relaxed crystal is itself among the listed phases, one from OQMD.", "The magnetic order is undecided, since the lowest states are too close to rank with confidence.", "The band gap is indirect, from Γ to A. Both edges of the gap belong to the majority spin. The least direct gap within one spin lies at A. r²SCAN puts the filled 5f levels of protactinium too high and the empty ones too low, so the real gap may be much wider than r²SCAN's, as it was by 1.5 to 2 eV in our tests of three dioxides."]}, "run_times": {"relaxation_and_ground_state": ["The learned potential PET-MAD, first guess at the structure, which DFT may not use (18 atoms): 9 s on 4 vCPUs (AMD EPYC).", "r²SCAN+rVV10 single point, 3 runs (18 atoms, spin-polarised): from 42 s (16 k-points) to 77 s (96 k-points) on 4 vCPUs (Intel Xeon), summing to 3.2 min.", "r²SCAN+rVV10 single point (18 atoms, 72 k-points, spin-polarised): 16 s on 16 vCPUs (AMD EPYC).", "r²SCAN+rVV10 single point (36 atoms, 48 k-points, spin-polarised): 12 s on one H100 GPU.", "r²SCAN+rVV10 relaxation (18 atoms, 16 k-points, spin-polarised, 5 steps): 65 s on 16 vCPUs (Intel Xeon).", "r²SCAN+rVV10 single point, 5 runs (18 atoms, light settings): from 11 s (18 k-points) to 39 s (36 k-points, spin-polarised) on 4 vCPUs (Intel Xeon), summing to 2.4 min.", "r²SCAN+rVV10 single point, 3 runs (36 atoms, spin-polarised, light settings): from 15 s to 23 s (both of those: 16 k-points) on 16 vCPUs (AMD EPYC), summing to 54 s.", "r²SCAN+rVV10 single point with band energies, 3 runs (18 atoms, spin-polarised): from 55 s (96 k-points, bands at 17 k-points) to 2.2 min (18 k-points, bands at 12 k-points) on 4 vCPUs, summing to 4.4 min.", "r²SCAN+rVV10+SOC single point with band energies, 2 runs (18 atoms, 18 k-points): 78 s (bands at 12 k-points) and 5.2 min (with a search for the band edges over many further k-points) on 16 vCPUs.", "Together these used 3.0 vCPU-hours and 12 s of an H100."]}}